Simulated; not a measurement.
{"formula": "YbWF6", "space_group": "P-1", "property": "magnetic ordering temperature, exchange couplings and magnons", "method": {"name": "r²SCAN linear response, with a classical Monte Carlo", "program": "The DFT code and UppASD 6.0.2", "known_error": "Our tests had too few crystals with such spins to give its error, but a weak ferromagnet's temperature can be over ten times too high."}, "notes": ["These values belong to the calculated collinear order, which may well not be the real one, and another order would have others.", "The spins are turned slightly, with all the electrons free to relax, and the energy is mapped on E = −Σ J e·e over pairs of unit vectors, so a positive J favours parallel spins.", "The response is on a k-mesh of 729 points, with 92 empty bands and a smearing of 0.1 eV.", "The response leaves out the U with which the crystal was relaxed.", "The Curie–Weiss temperature is much rougher than an ordering temperature, and can have the wrong sign where couplings compete.", "The remaining notes are on the crystal's structure and ground state.", "r²SCAN binds trivalent Yb too weakly, by about 0.6 eV for each Yb atom beyond its usual error, and divalent YbCl₂ by 0.4, in our tests against measurement. It also puts Yb's filled 4f levels too high, which narrows the gap of a compound of divalent Yb or closes it.", "The ground state's two gaps alone don't show whether spin–orbit coupling has inverted the bands.", "The magnetic orders were compared without spin–orbit coupling, which is strong on W, and can change which is lowest.", "r²SCAN+U can choose the wrong magnetic order, or give one to a crystal that really has none."], "caution": "Some of these results are doubtful; see the notes after them.", "values": {"curie_temperature_K": null}, "structure": {"cell": {"a": 5.541, "b": 5.592, "c": 5.876, "alpha": 62.86, "beta": 62.16, "gamma": 60.69}, "sites": [["Yb", "1a", 0, 0, 0], ["W", "1h", 0.5, 0.5, 0.5], ["F", "2i", 0.162, 0.3544, 0.7488], ["F", "2i", 0.2586, 0.8399, 0.2592], ["F", "2i", 0.3654, 0.7416, 0.7411]], "relaxed_in": "r²SCAN+U (U = 3 eV on W)", "starting_structure": "a calculated one from the Open Quantum Materials Database"}, "ground_state": {"method": "r²SCAN+U", "program": "dft", "energy_above_hull_meV_per_atom": 14, "magnetic_order": "ferrimagnetic", "kind_of_order_is_decided_in_this_method": false}, "notes_on_the_results": {"notes": ["Because of the f moments of Yb, none of the figures below is given as a value.", "An oxide or a halide without a gap is often a false metal, whose couplings can be far from the real crystal's.", "In this calculation it is a metal. Its spins are Yb 0.60 and W 2.58 μB, with what they induce around them. Spin–orbit coupling is left out, and the functional describes the f moments of Yb badly, so what follows may be far from the truth.", "The chief couplings in meV, each with the first atom's number of such neighbours and how their spins lie: Yb–W −1.28 (2 at 4.05 Å, opposed), −4.64 (4 at 4.08 Å, opposed); W–W +0.59 (2 at 5.90 Å, parallel).", "All of one atom's couplings add up to: Yb +21.1, W +23.3 meV. In such a sum each counts as positive where it favours this order. The model fades them out between 7 and 14 Å, and each sum is of the faded ones, though the chief couplings are given whole. In the model, parallel spins lie 21 meV per spin above this order, with the structure held.", "In the model this order is stable against every small turn, so no spiral, canting or other order lies lower.", "In a classical Monte Carlo (UppASD) it orders at 61 K, against 86 K in mean field. Pairs with the small moments of Yb carry 92% of the couplings. Such moments change their size as they turn, which the model leaves out, so the temperatures are rough. The Curie–Weiss temperature is −28 K. In a ferrimagnet the Curie–Weiss temperature describes only the susceptibility far above the transition, and says little about the transition itself.", "Magnons, by UppASD's linear spin-wave theory without anisotropy: their band is 71 meV wide, and the stiffness D of ħω = Dq² is 125 meV Å², the geometric mean of three principal values that run from 68 to 190. That is an exchange stiffness A of 0.74 pJ/m. The higher magnons would be broadened by the electrons' spin flips.", "The remaining notes are on the crystal's structure and ground state.", "The crystal's relaxation moved far from the starting structure.", "The magnetic order is undecided, since the lowest states are too close to rank with confidence.", "The crystal comes out as a metal with its U, which suits insulators: a U favours moments, and an order of charges or orbitals that would open a gap can be missed."]}, "run_times": {"this_property": ["r²SCAN single point (8 atoms, 5×5×5 k-mesh, spin-polarised, light settings): 10 s on 4 vCPUs (AMD EPYC).", "r²SCAN single point with exchange couplings (8 atoms, 9×9×9 k-mesh, spin-polarised): 51 min on 16 vCPUs (Intel Xeon).", "UppASD, classical Heisenberg Monte Carlo temperature scan with the model's ground state and spin waves (2 spins and 170 couplings per cell, supercells of some thousands of spins): 20 s on 16 vCPUs (AMD EPYC).", "Together these used 14 vCPU-hours."]}}